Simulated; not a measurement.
{"formula": "CsNpSe2", "space_group": "P6_3/mmc", "property": "band gap", "method": {"name": "HSE06, without phonons or spin–orbit coupling", "program": "dft", "known_error": "We have no test on such magnets, and in our tests on four magnetic dioxides of actinides HSE06 missed the measured gap by 0.3 eV on average."}, "notes": ["The least direct gap is taken within one spin.", "HSE06 with spin–orbit coupling isn't set up here for magnets.", "Spin–orbit coupling, which is left out, splits a partly filled f shell, and may change this gap markedly.", "The remaining notes are on the crystal's structure and ground state.", "A partly filled 5f shell has several states in r²SCAN, and a calculation can end in one that is up to 0.1 eV per atom above the lowest, with another gap and another ranking of the magnetic orders.", "The ground state's moments on neptunium are the spins alone, without the orbital moments that spin–orbit coupling brings. The real moments on neptunium, and their order, may be quite different, or they may vanish.", "r²SCAN puts the filled 5f levels of neptunium too high and the empty ones too low, so the real gap may be much wider than r²SCAN's.", "The ground state's two gaps alone don't show whether spin–orbit coupling has inverted the bands.", "r²SCAN+rVV10 can choose the wrong magnetic order, or give one to a crystal that really has none."], "caution": "The crystal's structure or ground state is in some doubt; see the notes after the results.", "values": {"band_gap_eV": 1.32, "gap_type": "indirect", "valence_top_at": "Γ", "conduction_bottom_at": "M", "least_direct_gap_eV": 1.57, "least_direct_gap_at": "M", "band_gap_with_spin_orbit_eV": null}, "structure": {"cell": {"a": 4.336, "c": 16.654}, "sites": [["Cs", "2c", "1/3", "2/3", 0.25], ["Np", "2a", 0, 0, 0], ["Se", "4f", "1/3", "2/3", 0.5956]], "relaxed_in": "r²SCAN+rVV10", "starting_structure": "a calculated one from the Alexandria database"}, "ground_state": {"method": "r²SCAN+rVV10", "program": "dft", "energy_above_hull_meV_per_atom": 0, "band_gap_eV": 0.58, "band_gap_with_spin_orbit_eV": 0.3, "magnetic_order": "ferromagnetic", "kind_of_order_is_decided_in_this_method": false}, "notes_on_the_results": {"notes": ["Both edges belong to the majority spin.", "The remaining notes are on the crystal's structure and ground state.", "The magnetic order is undecided, since the lowest states are too close to rank with confidence.", "The gap depends on the order: in r²SCAN+rVV10 and on the same k-points, another state, with opposed spins and no net moment, has a gap that is 0.16 eV wider.", "A distortion to a lower symmetry shifts atoms by up to 0.01 Å, which is averaged out in the structure that is given."]}, "run_times": {"this_property": ["HSE06 single point with band energies, 2 runs (8 atoms, 30 k-points, bands at 5 k-points, spin-polarised): 2.8 to 5.9 min each on 16 vCPUs (AMD EPYC).", "PBEsol+U single point, 3 runs (8 atoms, 12 k-points, spin-polarised): 15 s to 2.0 min each on 4 vCPUs (Intel Xeon), summing to 2.6 min.", "PBEsol+U search for the lowest filling of the orbitals (8 atoms, 12 k-points, spin-polarised, light settings): 36 s on 4 vCPUs (Intel Xeon).", "Together these used 2.5 vCPU-hours."]}}